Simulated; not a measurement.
{"formula": "InAsF6", "space_group": "R-3", "property": "point defect", "of": {"defect": "F vacancy"}, "method": {"name": "HSE06 supercell at one k-point, with the atoms held where r²SCAN left them after a search in PBEsol, and corrected for its size", "program": "VASP 6.6.1, with our DFT code for the band gap and the permittivities, and pydefect 0.10.1 for the correction", "known_error": "Seven anion vacancies' levels were 0.5 eV from measured ones on average."}, "notes": ["Charges from +1 to −3 were calculated, in a supercell of 64 atoms whose images lie 10.0 Å apart. There, at one mean-value k-point, away from Γ, VASP relaxed nine defect structures with PBEsol, and then, with r²SCAN, the best at each charge that the defect held. A relaxation stops, often at its first step in the second functional, once it is predicted to gain under 4 meV more in the first or 8 meV in the second, and that gain is counted. One that runs out of steps may have up to 50 meV left. The size correction (after Kumagai and Oba) uses a static permittivity of 14 to 29 by axis.", "A charge more negative than −1 would be unusual for this defect, and isn't counted.", "Only the nearest neighbours are listed, so longer bonds may be left out.", "The remaining notes are on the crystal's structure and ground state.", "The gap of a halide in r²SCAN is typically 25 to 35% too narrow, by our tests."], "caution": "Some of these results are doubtful; see the notes after them.", "structure": {"cell": {"a": 7.447, "c": 7.561}, "sites": [["In", "3a", 0, 0, 0], ["As", "3b", 0, 0, 0.5], ["F", "18f", 0.0593, 0.2128, 0.6344]], "relaxed_in": "r²SCAN", "starting_structure": "a calculated one from the Materials Project"}, "values": {"host_band_gap_eV": 4.78, "stable_charges": [1, 0, -1], "further_charges_may_be_stable": true, "transition_levels": [{"charges": "+1/0", "above_valence_band_eV": 1.28, "below_conduction_band_eV": 3.5}, {"charges": "0/-1", "above_valence_band_eV": 1.83, "below_conduction_band_eV": 2.95}]}, "ground_state": {"method": "r²SCAN", "program": "our DFT code", "energy_above_hull_meV_per_atom": 279, "magnetic_order": "none"}, "notes_on_the_results": {"notes": ["VASP then ran HSE06 on five of the defect's structures and on the perfect cell, with the atoms held. Those are the states that were stable in r²SCAN or might become so, and the hybrid hasn't tested any other charge. The valence-band top is the perfect cell's highest level, moved by r²SCAN's step from its k-point to the true top, and the gap of 4.8 eV is HSE06's by our DFT code.", "The study in r²SCAN has these doubts. At a charge of −3, but for the move of the conduction-band bottom to HSE06's, electrons are bound hardly more deeply than in the perfect crystal, if at all, and may lie on the host. So that charge isn't counted. Whether a charge more negative than −1 is stable isn't known, since that turns on an energy that this method can't give. The hybrid ran only on its structures, so a level beside a charge of −3 isn't settled here either.", "As the Fermi level rises through the gap, the defect's charge seems to go from +1 to 0, then −1, then −3. (+1/0) lies 1.28 eV above the valence-band top and 3.50 eV below the conduction-band bottom. (0/−1) lies 1.83 eV above the valence-band top and 2.95 eV below the conduction-band bottom. (−1/−3) isn't settled, and came out 2.73 eV above the valence-band top and 2.04 eV below the conduction-band bottom. It takes more than one electron at once (negative U), and there the charge −2 lies 0.89 eV higher.", "Counting from the valence-band top, the study from r²SCAN's energies, in the same gap, has (+1/0) at 0.95 eV; (0/−1) at 1.82 eV; (−1/−3) at 2.53 eV. Not all of that study's levels are settled.", "At a charge of +1, its nearest As (at first 1.74 Å away) moves about 0.25 Å outwards. At a charge of 0, with one unpaired electron and 71% of the atoms' spin on one In, its nearest As (at first 1.74 Å away) moves about 0.05 Å inwards. At a charge of −1, its nearest As (at first 1.74 Å away) moves about 0.2 Å inwards. At a charge of −3, one F atom nearby moves 1.1 Å, to lie between two empty sites, and then has 2 In at 2.25 to 2.36 Å, 1 As at 2.61 Å and 1 F at 2.69 Å, while one other F atom moves 0.7 Å.", "At a charge of −1, HSE06 leaves a force of 0.9 eV/Å, net of any in the perfect cell, on an atom, so that state might gain up to some tenths of an eV by relaxing.", "At a charge of −3 the defect has more electrons than its kind usually holds. The extra electrons may be trapped on the host's atoms beside it, and no run shows whether they would be lower if trapped far away.", "In the study in r²SCAN, the last hole at a charge of +1 is bound hardly more deeply, if at all, than one that traps itself in the perfect crystal, which gains 1.58 eV with its self-interaction avoided. So it may belong or pass to the host, and that charge may not be stable. HSE06 often makes so wide a gap too narrow, by a few tenths of an eV or, in the widest, by over 2 eV, so levels may lie further from one edge or both than is given, and one just inside the true gap may be missed."]}, "run_times": {"this_property": ["Our DFT code, r²SCAN single point, 2 runs (8 atoms): 5 s (81 k-points) and 8 s (320 k-points) on 4 vCPUs (AMD EPYC).", "Our DFT code, HSE06 single point with band energies (8 atoms, 54 k-points, bands at 2 k-points): 19 s on 16 vCPUs (AMD EPYC).", "Our DFT code, r²SCAN single point with band energies (8 atoms, 160 k-points, bands at 4 k-points): 5 s on 4 vCPUs (AMD EPYC).", "Our DFT code, r²SCAN DFPT Γ-point phonons, permittivity and Born charges with their ground state (8 atoms, 81 k-points, further k-points of its own for the field's response): 23 s on 16 vCPUs (AMD EPYC).", "pydefect, finite-size charge corrections, 14 runs: 2 to 3 s each on 4 vCPUs (AMD EPYC), summing to 32 s.", "Its runs, timed or not, include those on the perfect crystal, and the semilocal search for the defect's structures."]}}